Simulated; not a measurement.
{"property": "capture of carriers at a defect's level", "host": "monoclinic HfO₂", "formula": "HfO2", "space_group": "P2_1/c", "defect": "an interstitial Ti", "symbol": "Ti_i", "level": "(0/-1)", "series": ["Capture at the levels of Ti_i in monoclinic HfO₂", "Capture at the (0/-1) level of Ti_i in monoclinic HfO₂, alone and with a neighbouring defect", "Capture at the (0/-1) level of interstitials in monoclinic HfO₂", "Capture at the (0/-1) level of interstitial Ti, in several hosts"], "method": "Every value is calculated by DFT, and not measured, in our plane-wave PAW DFT code. Each is under its method's name: the screened hybrid HSE06; DD-r²SCAN, which is r²SCAN with a share of 1/ε∞ = 0.22 of unscreened exact exchange; the middle-range hybrid HISS; or plain r²SCAN, whose gap is too narrow. The cell has 144 sites, on r²SCAN's lattice, with one mean-value k-point and smooth cutoffs centred on 510 eV (HSE06 and HISS) and 540 eV (DD-r²SCAN and r²SCAN). Each charge's start came from a search of many sites, shapes and spins in r²SCAN and HSE06. HSE06 relaxed those starts. To find two states that a downhill path joins, one charge's structure is then given the other charge and relaxed. Each method relaxed both states at those spins, and followed each along the line through the minima, with closed shells kept unpolarised. Lower electronic states were searched for at both minima's structures, and not at the other points. The points take a looser SCF tolerance than the default, which moved a test's energy by under 0.2 meV. Where the carrier leaves its orbital on the defect, the difference of the two curves is extended as a straight line. Levels have Kumagai and Oba's correction (Phys. Rev. B 89, 195205), and count from that method's own band edges. The ions beyond the cell are added, as a second vibration that a point charge displaces, to the relaxation energies, Huang–Rhys factors, light, barriers and cross-sections. Cross-sections follow Alkauskas, Yan and Van de Walle (Phys. Rev. B 90, 075202), on each method's anharmonic curves. All take HSE06's electron–phonon coupling with the bands within 26 meV of the edge, uncorrected for the cell's charge, and a point charge's Sommerfeld factor at HSE06's harmonic mean mass. That analysis is by our own code. There is no spin–orbit coupling, dispersion term, vibrational entropy or narrowing of the gap by vibrations.", "lab_check": {"result": "This kind missed most of the marks that were set before it was compared with measurements. Only its levels passed. The figures are HSE06's, mostly for Si, Ge and GaN, and no gate oxide or silicon nitride was checked.", "levels": "Passed in HSE06 and DD-r²SCAN, and missed in the other two. 55 of 57 were found, and missed by 0.13 eV on average (10% of the gap), and by up to 0.67. DD-r²SCAN's missed by 0.13, HISS's by 0.18 and r²SCAN's by 0.28. Differences within a host missed by 0.14 eV, which is 90% of their mean size, though those over 0.2 eV had the right sign in 93% of pairs. The only three in oxides (Ga₂O₃ and ZnO) were all about 0.4 eV too shallow (34 to 71% of their depth). HSE06's gaps of GaN and AlN are 8% too narrow, and the other hybrids' 5 to 16% too wide. Oxides' gaps may be further off.", "relaxation_energies": "Missed. 20 were too large by 0.17 eV on average (53% of the measured mean), as an offset and not a factor, and the other hybrids' were larger still. In GaN about 0.07 eV of that comes from how the measured ones are defined. Changes within a host were good to 28%, and those over 0.1 eV had the right sign in 96% of pairs. Ten phonon energies were 37% too low, largely as they leave out the ions beyond the cell.", "light": "Missed. All 16 energies were too low, by 0.45 eV on average (17%; DD-r²SCAN's missed by 12% and HISS's by 11%) and by up to 1.3 in ZnO, though changes over 0.2 eV within a host all had the right sign. Ten widths in GaN were within 11% on average, but their order was unreliable.", "cross_sections": "Missed badly. 30 of 44 got a value. The 16 that release under three times their relaxation energy were off by a median factor of 10, and by up to 10⁵. The other 14 were off by a median factor of about 6,000, and by up to 10¹⁰ or more, nearly all too low, as were all 7 at attractive centres.", "barriers": "Missed. The cross-sections' own had a value for only 11, which missed by 0.02 eV on average, or as much as their size. Of the 16 classical barriers on the curves, 8 were under 0.1 eV, and the rest were 0.12 to 2.3 eV. So a high barrier or a small cross-section here doesn't show that the real capture is slow."}, "known_error": "A random sample, of 69 levels of 25 defects, was repeated in HSE06 in a cell about twice as large, at one k-point. In gaps over 2 eV the levels moved by 0.3% of the gap on average, the relaxation energies by 1.5% of their mean and the barriers by 5% of theirs. In narrower gaps those were 1.3%, 7% and 27%, the last mostly in a few cases. Cross-sections typically moved under twofold, but at worst by over 10⁵ (in Ge). By the later, fuller set of those repeats, about one in nine distances between the minima, and one in seven Huang–Rhys factors, moved by 10% or more. Searching 26 crossings in all coordinates changed their barriers by about 20% of their mean, and lowered 5 by over 0.1 eV. In a small cell, VASP's HSE06 repeated 172 sums of the two relaxation energies to 0.3% of their mean in the wider gaps, and to 0.5% in the narrower. In one more it ended in another electronic state, and was 55% higher. A barrier that rests on an extended curve is rough. Searching 47 defects again, with three times the random moves, found a state that was over 0.1 eV lower at 5 of their 154 stable charges (3%), all in oxides.", "definitions": "Q is the mass-weighted distance along the straight line from the higher charge's minimum (x = 0) to the lower's (x = 1). A charge's relaxation energy is its energy at the other's structure above its own minimum. Its phonon energy is from the cell's curvature along Q about that minimum, and its Huang–Rhys factor counts the phonons in its relaxation. A barrier on the curves is the least classical energy at which the two states meet, with the carrier at its band's edge. Tunnelling or a crossing off the line can make a real activation energy far lower, and a repulsive centre's field adds to it. Marcus's is (released − λ)²/4λ, for the mean relaxation energy λ, where the two are within twofold. A capture is inverted if it releases more than the final charge's relaxation energy. Light's energies are vertical ones, between the level and that band's edge. They're given where they lie in the gap and both charges keep the carrier on the defect, and don't show that it glows. A width is at half height, for a Gaussian. It takes one vibration along the line for all those in the cell, and so is narrower than they would give wherever soft and stiff ones both take part. A cross-section is for direct capture by many phonons alone, into one final structure, and is the coefficient over √(3kT/m), with the density-of-states mass. It leaves out capture through excited or hydrogen-like states, other vibrations, Auger capture and light, so a real one can be far larger. The carrier is taken to be in its band, though many oxides trap holes by themselves. A host's atom between the sites, with an empty site beside it, has sometimes just swung aside by about 1 Å, with its bonds whole. A small v is a vacancy.", "notes_with_values_in_HSE06_unless_they_name_another_method": ["In this host HSE06 traps a hole with no defect, about 0.11 eV from its band's edge. So a defect binds one only by as much as its level is deeper than that.", "Some of these results are doubtful; see the notes after them."], "band_gap_eV": {"HSE06": 5.72, "DD-r²SCAN": 6.58, "HISS": 6.58, "r²SCAN": 4.59}, "level_above_valence_band_eV": {"HSE06": 5.14, "DD-r²SCAN": 5.62, "HISS": 5.9, "r²SCAN": 4.29}, "distance_between_the_minima_u½Å": {"HSE06": 4.56, "DD-r²SCAN": 4.47, "HISS": 4.67, "r²SCAN": 5.09}, "longest_move_of_an_atom_Å": {"HSE06": 0.48, "DD-r²SCAN": 0.47, "HISS": 0.48, "r²SCAN": 0.54}, "part_of_each_relaxation_energy_from_ions_beyond_the_cell_eV": 0.28, "states": [{"charge": 0, "net_spin_μB": 0, "structure_in_HSE06": "One Ti lies between the sites, with 6 O at 2.05 to 2.67 Å and 3 Hf at 2.49 to 2.80 Å.", "relaxation_energy_eV": {"HSE06": 0.83, "DD-r²SCAN": 0.88, "HISS": 0.91, "r²SCAN": 0.79}, "phonon_energy_meV": {"HSE06": 15, "DD-r²SCAN": 16, "HISS": 16, "r²SCAN": 13}, "Huang_Rhys_factor": {"HSE06": 40.0, "DD-r²SCAN": 40.0, "HISS": 44.0, "r²SCAN": 42.0}}, {"charge": -1, "net_spin_μB": 1, "structure_in_HSE06": "One Ti lies between the sites, with 6 O at 2.05 to 2.64 Å and 3 Hf at 2.52 to 2.79 Å.", "relaxation_is_a_rough_one_from_an_extended_curve_in": "HSE06, DD-r²SCAN, HISS and r²SCAN", "relaxation_energy_eV": {"HSE06": 1.1, "DD-r²SCAN": 1.12, "HISS": 1.22, "r²SCAN": 1.0}, "phonon_energy_meV": {"HSE06": 22, "DD-r²SCAN": 23, "HISS": 23, "r²SCAN": 21}, "Huang_Rhys_factor": {"HSE06": 41.0, "DD-r²SCAN": 40.0, "HISS": 44.0, "r²SCAN": 38.0}}], "electron_capture": {"reaction": "Ti_i(0) + e⁻ → Ti_i(-1)", "centre": "neutral", "energy_released_eV": {"HSE06": 0.58, "DD-r²SCAN": 0.96, "HISS": 0.67, "r²SCAN": 0.3}, "barrier_rests_on_an_extended_curve_in": "HSE06, DD-r²SCAN and HISS", "barrier_on_the_curves_eV": {"HSE06": 0.06, "DD-r²SCAN": 0.01, "HISS": 0.06}, "Marcus's_barrier_eV": {"HSE06": 0.04, "DD-r²SCAN": 0.0, "HISS": 0.04, "r²SCAN": 0.1}, "absorbed_light_that_frees_the_carrier_eV": {"HSE06": 1.41, "DD-r²SCAN": 1.85, "HISS": 1.58, "r²SCAN": 1.09}, "direct_multiphonon_cross_section_at_300_K_cm²": {"HSE06": 2.5e-15, "DD-r²SCAN": 2.2e-14, "HISS": 2.7e-15, "r²SCAN": 1.8e-16}, "its_range_among_the_hybrids_in_decades": 0.9, "in_HSE06": {"coupling_eV_per_u½Å": 0.024, "coupling_taken_at": "Ti_i(-1)", "Sommerfeld_factor_at_300_K": 1.0, "coefficient_at_300_K_cm³_per_s": 2.3e-08, "cross_section_cm²": {"150 K": 1.5e-15, "450 K": 2.9e-15}, "its_activation_energy_near_300_K_eV": 0.01}}, "hole_capture": {"reaction": "Ti_i(-1) + h⁺ → Ti_i(0)", "centre": "attractive", "energy_released_eV": {"HSE06": 5.14, "DD-r²SCAN": 5.62, "HISS": 5.9, "r²SCAN": 4.29}, "barrier_rests_on_an_extended_curve_in": "HSE06, DD-r²SCAN, HISS and r²SCAN", "barrier_on_the_curves_eV": {"HSE06": "over 2.5", "DD-r²SCAN": "over 2.5", "HISS": "over 2.5", "r²SCAN": "over 2.5"}, "Marcus's_barrier_eV": {"HSE06": "over 2.5", "DD-r²SCAN": "over 2.5", "HISS": "over 2.5", "r²SCAN": "over 2.5"}, "emitted_light_eV": {"HSE06": 4.31, "DD-r²SCAN": 4.73, "HISS": 4.99, "r²SCAN": 3.5}, "its_width_at_0_K_eV": {"HSE06": 0.41, "DD-r²SCAN": 0.41, "HISS": 0.41, "r²SCAN": 0.4}, "doubts_on_the_cross_section": "In HSE06 the capture releases over three times its relaxation energy, where one vibration gives far too little, and other routes usually take over. The coupling along the line is very weak, as it is where symmetry forbids it, so other vibrations, or a band just past the edge, may carry the capture. An attractive centre often captures much faster through its hydrogen-like states.", "direct_multiphonon_cross_section_at_300_K_cm²": {"HSE06": "under 1e-24", "DD-r²SCAN": "under 1e-24", "HISS": "under 1e-24", "r²SCAN": "under 1e-24"}, "in_HSE06": {"coupling_eV_per_u½Å": 0.0017, "coupling_taken_at": "Ti_i(-1)", "Sommerfeld_factor_at_300_K": 15.0}}, "agreement_between_methods": {"the_level_lies": {"in the gap's upper half": "HSE06, DD-r²SCAN, HISS and r²SCAN"}, "the_lower_barrier_on_the_curves_is": {"the electron's": "HSE06, DD-r²SCAN, HISS and r²SCAN"}, "the_electron's_capture_is": {"not inverted": "HSE06, DD-r²SCAN, HISS and r²SCAN"}, "the_hole's_capture_is": {"inverted": "HSE06, DD-r²SCAN, HISS and r²SCAN"}, "range_of_λ_among_the_hybrids_as_percent_of_its_mean": 9}, "atoms_in_HSE06": {"orbital_that_takes_the_carrier": "By Löwdin's projections at x = 0.5 and one k-point, which can make like atoms differ, it has 32% on Ti1 (mostly d), 19% on Hf2 (mostly d), 11% on Hf1 (mostly d) and 5% on Hf3 (mostly d), and 3% on the half of the atoms that is furthest from the defect.", "bonds_and_near_distances_that_change_most_Å_from_0_to_-1": ["O7–Ti1 3.216 → 2.637", "O6–Ti1 2.668 → 3.245", "O5–Ti1 2.429 → 2.149", "O3–Ti1 2.072 → 2.204", "Hf6–O6 2.229 → 2.105", "Hf7–O7 2.281 → 2.404"], "columns": "atom | place at x = 0, in Å from the defect's middle | move to x = 1, in Å | moments at x = 0 and 1, in μB | Bader charges likewise", "nearest_atoms": ["Ti1 | 0.00 0.00 0.00 | -0.33 -0.21 -0.26 | 0.00 0.44 | 1.15 1.07", "O1 | 0.21 0.97 -1.79 | 0.01 0.04 -0.02 | 0.00 0.01 | -1.39 -1.39", "O2 | -0.41 1.76 0.97 | 0.04 -0.15 -0.13 | 0.00 0.02 | -1.39 -1.39", "O3 | 0.10 -0.85 1.89 | -0.01 0.01 -0.08 | 0.00 0.02 | -1.40 -1.40", "O4 | 0.66 -1.79 -0.81 | 0.06 -0.10 -0.04 | 0.00 0.01 | -1.40 -1.40", "O5 | -2.08 -1.24 0.21 | -0.04 -0.05 0.04 | 0.00 0.01 | -1.43 -1.44", "Hf1 | -1.74 0.27 1.76 | -0.01 -0.01 0.01 | 0.00 0.08 | 2.52 2.45", "Hf2 | 1.94 -0.21 -1.59 | -0.02 0.03 0.07 | 0.00 0.26 | 2.52 2.41", "O6 | 2.35 1.26 -0.01 | 0.17 0.06 -0.02 | 0.00 0.03 | -1.43 -1.42", "Hf3 | -1.18 2.37 -0.93 | -0.04 -0.03 -0.03 | 0.00 0.01 | 2.53 2.44", "Hf4 | 1.38 -2.38 1.15 | -0.02 0.02 -0.01 | 0.00 0.03 | 2.71 2.73", "O7 | -1.71 -1.30 -2.39 | 0.09 0.04 0.08 | 0.00 0.00 | -1.42 -1.43", "Hf5 | -3.25 -0.15 -1.39 | 0.05 0.03 0.03 | 0.00 -0.01 | 2.71 2.55", "Hf6 | 4.00 2.40 -0.99 | 0.03 0.02 -0.01 | 0.00 0.01 | 2.77 2.76", "Hf7 | -2.90 -2.35 -4.03 | 0.00 -0.01 0.00 | 0.00 0.00 | 2.77 2.76"]}, "curves_in_HSE06": {"columns": "x | Q in u½Å | the cell's energy in eV above its own minimum, of Ti_i(0) | of Ti_i(-1). Brackets mark a point that the curve leaves out, as one charge's electrons are changing their state there or before it, and a dash one that wasn't obtained.", "points": ["-1.64 | -7.49 | 2.688 | –", "-1.33 | -6.08 | 1.487 | –", "-0.97 | -4.44 | 0.669 | (1.332)", "-0.51 | -2.33 | 0.157 | (0.819)", "0.00 | 0.00 | 0.000 | (0.603)", "0.25 | 1.14 | 0.034 | (0.471)", "0.50 | 2.28 | 0.134 | 0.247", "0.75 | 3.42 | 0.303 | 0.068", "1.00 | 4.56 | 0.551 | 0.000", "1.37 | 6.23 | 1.104 | 0.180", "1.66 | 7.55 | 1.770 | 0.632", "1.94 | 8.86 | 2.720 | 1.432", "2.22 | 10.14 | (3.985) | 2.668"]}, "host_crystal": {"primitive_cell_Å": ["5.1136 0.0000 -0.0068", "0.0000 5.1816 0.0000", "-0.8647 0.0000 5.2237"], "supercell_matrix": [[-1, 2, -1], [1, 2, 1], [2, -1, -1]], "nearest_image_Å": 12.4, "means_over_directions_in_r²SCAN": {"optical_permittivity": 4.55, "static_permittivity": 17.6, "mean_longitudinal_optical_phonon_meV": 83}, "masses_of_one_band_and_valley_in_HSE06": {"electron": {"density_of_states": 1.6, "harmonic_mean": 1.3}, "hole": {"density_of_states": 3.1, "harmonic_mean": 2.7}}}, "notes_on_the_results": {"notes_with_values_in_HSE06_unless_they_name_another_method": ["In the search for starts Ti_i(0) had another spin within 0.1 eV, so its spin is undecided.", "At the other charge's structure Ti_i(0) has a lower electronic state than the one whose values are given: by 0.11 eV in HSE06 (net spin 0 μB), 0.22 eV in DD-r²SCAN (net spin 0 μB), 0.18 eV in HISS (net spin 0 μB) and 0.12 eV in r²SCAN (net spin 0 μB).", "In HSE06 and HISS the carrier changes its orbital on the defect between the minima. The curves keep to one orbital, so barriers beyond that change are less sure."]}, "run_times": ["HSE06 relaxation and search for lower electronic states in our DFT code, 3 runs (145 atoms): 45 to 54 s each on one H100.", "HSE06 in our DFT code: both charges' relaxations, the points of both curves, and the searches for lower electronic states (145 atoms): 416 s on one H100.", "HSE06 relaxation of the perfect supercell, and band edges in the primitive cell, in our DFT code (144 atoms): 19 s on one H200.", "HSE06 electron–phonon couplings with the band edges in our DFT code (145 atoms): 184 s on one H100.", "DD-r²SCAN in our DFT code: both charges' relaxations, the points of both curves, and the searches for lower electronic states (145 atoms): 593 s on one H100.", "DD-r²SCAN relaxation of the perfect supercell, and band edges in the primitive cell, in our DFT code (144 atoms): 17 s on one H200.", "HISS in our DFT code: both charges' relaxations, the points of both curves, and the searches for lower electronic states (145 atoms): 565 s on one H100.", "HISS relaxation of the perfect supercell, and band edges in the primitive cell, in our DFT code (144 atoms): 49 s on one H200.", "r²SCAN in our DFT code: both charges' relaxations, the points of both curves, and the searches for lower electronic states (145 atoms): 2,971 s on 32 vCPUs (Intel Xeon).", "r²SCAN relaxation of the perfect supercell, and band edges in the primitive cell, in our DFT code (144 atoms): 20 s on 32 vCPUs (AMD EPYC)."]}